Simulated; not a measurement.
{"formula": "Al2Te2IBr", "space_group": "Cm", "property": "orbital make-up of the electronic states", "method": {"name": "r²SCAN+rVV10, with Löwdin's projections of the states", "program": "our DFT code", "known_error": "In our tests on 61 crystals, our DFT code and VASP agreed within 0.05 eV on a centre and 1 point on a share nine times in ten, but another choice of orbitals often changes a share by 10 to 60% of itself, and typically moves a centre by 0.1 eV, or by 0.3 for an early metal's d and 0.7 for a metal's p."}, "notes": ["Our DFT code projects the states on free atoms' orbitals, made orthogonal by Löwdin's method, and our own script averages over energy, so counts and shares are approximate.", "A shell's centre is the mean energy of the middle 80% of its filled states, over all its element's atoms, and its marks are the means around their 10% and 90% points. Its count includes its share of the bonds, so a formally empty shell has one too.", "Energies are from the valence-band top, and states are counted down to −17 eV. A shell may have gaps between its marks, so its centre is a mean and needn't be a level. Weight in a distant band can pull a mark far out, and the centre too.", "The shares of the highest filled and the lowest empty state are means over any states that are degenerate with them. Those within 0.3 eV can differ, since a flatter band nearby can outweigh that state.", "These states are calculated without spin–orbit coupling, which would split Br 4p, I 5p and Te 5p.", "The remaining notes are on the crystal's structure and ground state.", "The gap in r²SCAN+rVV10 is typically 20 to 30% too narrow, by our tests.", "With spin–orbit coupling a gap in r²SCAN+rVV10 is usually too narrow, so it needn't be nearer the real one than the gap without."], "caution": "Some of these results are doubtful; see the notes after them.", "values": {"filled_shells": {"Al 3p": {"electrons_per_atom": 1.7, "centre_eV": null, "lower_mark_eV": null, "upper_mark_eV": -1.4}, "Te 5s": {"electrons_per_atom": 1.7, "centre_eV": -10.37, "lower_mark_eV": -11.5, "upper_mark_eV": -5.1}, "Te 5p": {"electrons_per_atom": 4.3, "centre_eV": -2.03, "lower_mark_eV": -4.6, "upper_mark_eV": -0.7}, "I 5p": {"electrons_per_atom": 5.3, "centre_eV": -1.57, "lower_mark_eV": -3.7, "upper_mark_eV": -0.4}, "Br 4p": {"electrons_per_atom": 5.4, "centre_eV": -2.31, "lower_mark_eV": -4.4, "upper_mark_eV": -1.1}}, "shares_within_0.3_eV_of_the_valence_band_top_percent": {"I 5p": 68, "Te 5p": 28, "Br 4p": 2, "Al 3p": 1, "the rest": 2}, "shares_within_0.3_eV_of_the_conduction_band_bottom_percent": {"Al 3p": 24, "Te 5p": 17, "Te 5s": 6, "I 5p": 1, "Br 4p": 1, "the rest": 51}, "shares_of_the_highest_filled_state_percent": {"I 5p": 69, "Te 5p": 30, "the rest": 2}, "shares_of_the_lowest_empty_state_percent": {"Te 5p": 20, "Al 3p": 17, "Te 5s": 6, "I 5p": 2, "Br 4p": 1, "the rest": 55}}, "structure": {"cell": {"a": 15.705, "b": 4.085, "c": 6.686, "beta": 94.14}, "sites": [["Al", "2a", 0, 0, 0], ["Al", "2a", 0.3394, 0, 0.0816], ["Te", "2a", 0.4985, 0, 0.2542], ["Te", "2a", 0.8406, 0, 0.8272], ["I", "2a", 0.2283, 0, 0.3291], ["Br", "2a", 0.1006, 0, 0.7725]], "relaxed_in": "r²SCAN+rVV10", "starting_structure": "a calculated one from the Open Quantum Materials Database"}, "ground_state": {"method": "r²SCAN+rVV10", "program": "our DFT code", "energy_above_hull_meV_per_atom": 19, "magnetic_order": "none"}, "notes_on_the_results": {"notes": ["Part of Al 3p lies far down, among the s bands, which pull its lower mark down to −11.9 eV, and can pull its centre too, which comes out at −4.88 eV, so neither is given as a value.", "The rest of the states lies in shells that aren't named, such as most elements' outer s, or in no orbital, as between the atoms. At the conduction-band bottom it is so large that the named shells are a poor description.", "The remaining notes are on the crystal's structure and ground state.", "The crystal's relaxation moved far from the starting structure."]}, "run_times": {"this_property": ["Our DFT code, r²SCAN+rVV10 single point with density of states (6 atoms, 196 k-points, 1,764-point k-mesh for the density of states): 33 s on 16 vCPUs (AMD EPYC)."]}}